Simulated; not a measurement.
{"formula": "CsGaH4", "space_group": "Pnma", "property": "spin–orbit splittings at the band edges", "method": {"name": "r²SCAN with spin–orbit coupling", "program": "dft", "known_error": "In our tests on 11 semiconductors with no atom heavier than tellurium, r²SCAN's split-off energies were typically 5% under the measured ones (in Carrier and Wei, arXiv:cond-mat/0403409), while its gaps are usually too narrow, and its spin splittings have had only one test against measurement (Sakano et al., arXiv:1205.3005)."}, "notes": ["The bands, and so the gap, were made self-consistent with spin–orbit coupling, with no atom moved.", "The crystal has an inversion, which with time reversal keeps every level twofold, so no band's spins are split.", "The remaining notes are on the crystal's structure and ground state.", "The gap in r²SCAN is typically 20 to 30% too narrow, by our tests."], "values": {"r²SCAN_gap_without_the_coupling_eV": 5.29, "r²SCAN_gap_with_the_coupling_eV": 5.29, "valence_top_at": "Γ", "conduction_bottom_at": "Γ", "valence_spin_splitting_meV": 0, "valence_spin_splitting_coefficient_α_eV_Å": 0, "conduction_spin_splitting_meV": 0, "conduction_spin_splitting_coefficient_α_eV_Å": 0}, "structure": {"cell": {"a": 9.974, "b": 5.839, "c": 7.95}, "sites": [["Cs", "4c", 0.1966, 0.25, 0.1517], ["Ga", "4c", 0.0405, 0.25, 0.704], ["H", "4c", 0.1323, 0.25, 0.5416], ["H", "4c", 0.3853, 0.25, 0.8385], ["H", "8d", 0.0735, 0.0298, 0.815]], "relaxed_in": "r²SCAN", "starting_structure": "a calculated one from the Open Quantum Materials Database"}, "ground_state": {"method": "r²SCAN", "program": "dft", "energy_above_hull_meV_per_atom": 0, "magnetic_order": "none"}, "notes_on_the_results": {"notes": ["Without the coupling, neither edge is a threefold level that lies clear of the other bands, so no split-off energy is given."]}, "run_times": {"this_property": ["r²SCAN+SOC single point with band energies (24 atoms, 24 k-points, with a search for the band edges over many further k-points): 17 s on 16 vCPUs (AMD EPYC)."]}}